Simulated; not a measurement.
{"material": "amorphous SiO₂/largely crystalline HfO₂ with an oxide layer of 50% Nb and 50% Y", "family": "dipole layers between amorphous silica and largely crystalline hafnia", "design": {"dopant": "Nb", "codopant": "Y", "share": 50}, "added_cations_1e14_per_cm2": {"Nb": 3.63, "Y": 3.63}, "method": "Learned potentials made this structure. NEP89 quenched the two films, and PET-MAD relaxed them, and then, with every mass set to 25 u, melted the middle of the stack at 5000 K, held it at 3200 K for 4.5 ps, cooled it to 1400 K in 9 ps and then to 100 K, and relaxed it. r²SCAN at 500 eV (PAW, Γ point, dipole correction) then relaxed it for up to 12 steps, towards 0.12 eV/Å. Atoms tagged 0 stayed where the potentials put them, and those tagged 2 moved as one body. The undoped stacks' and crystalline oxides' values were calculated beforehand in the DFT code, with the same PAW files. A threshold shift is the vacuum step of a blank, which is the same stack with a layer of HfO₂, less this stack's.", "check_against_measurements": "This method missed its check: for six elements, differences between mean shifts were 0.32 V off, where 0.25 was allowed and predicting no change gives 0.44. That supports a large change's direction, and not its size. The other quantities are unchecked. No measured shift was compared for Nb. Measured with Y alone, in other stacks: −0.14 V for 0.1 nm of its oxide, and −0.22 V for 0.7 nm (Zheng et al., IEEE Transactions on Electron Devices, 2022).", "limits": "There is no silicon channel, gate metal or fixed charge, and the layer was put at the interface by hand. The potentials have no explicit long-range electrostatics. PET-MAD's energies favour large dipoles more than r²SCAN's do, so it probably exaggerates differences between layers. The slab's free faces can set its gap. The melt's height is fixed by an assumed volume for each oxide, which the added thickness mostly repeats.", "note": "This is one small glass. Its step scatters from glass to glass by 0.6 to 1.2 V, depending on the layer, so only the mean of many is a prediction. A state's shares are as the DFT code divides it among the atoms, and another division would give other shares.", "zero_of_the_shifts": "The blank only adds HfO₂ to HfO₂, which should shift nothing, yet its vacuum step lies 0.26 ± 0.05 V from that of the stack with no layer, for an unknown cause. So the zero of these shifts is unsure by about that much, and those from the blank were mostly more negative than the measured ones. This layer's mean shift is negative from the blank and positive from the stack with no layer, so the calculation doesn't show which way it moves a threshold.", "threshold_shift_of_all_cells_V": {"mean": -0.158, "standard_error": 0.061, "cells": 126, "mean_from_the_stack_with_no_layer": 0.104}, "r2SCAN": {"vacuum_step_hafnia_less_silica_eV": -1.993, "slab_gap_eV": 3.402, "highest_filled_state_shares": {"O": 0.95, "Si": 0.03, "Hf": 0.01, "Y": 0.01, "Nb": 0.0}, "lowest_empty_state_shares": {"O": 0.34, "Si": 0.0, "Hf": 0.04, "Y": 0.02, "Nb": 0.6}, "threshold_shift_V": 1.259, "largest_force_left_eV_per_angstrom": 0.086, "dopants": {"Nb": {"effective_coordination_number": 4.17, "oxygen_bond_angstrom": 1.889, "share_of_its_oxygens_on_Si": 0.35, "share_of_its_oxygens_on_Hf": 0.24}, "Y": {"effective_coordination_number": 5.13, "oxygen_bond_angstrom": 2.258, "share_of_its_oxygens_on_Si": 0.24, "share_of_its_oxygens_on_Hf": 0.41}}, "Si_O_Si_bridges": 41, "oxygens_on_one_Si": 14, "O_O_bonds": 0}, "structure_from_the_learned_potentials": {"cell_angstrom": [10.5, 10.5, 30.0], "elements": "O O Si O O O O O O O Si O O O Si Si O O Si Si O O Si Si O O Si O Si Si O Si Si Si Si Si O Si Si O Si O Si O O O O O Si O O O O O O Si O O O O O O O Si O O Si O O O O O O Hf Hf Hf O O O Hf O O O O O Hf O O O Hf Hf Hf O O O Hf O O O O O Hf O O O O O O O Hf O O O O Hf O Hf O O Hf Hf O O O Hf O O O O O Hf O Hf Hf Hf Hf O Hf O O O Hf O Hf O O O O O O O Y O Nb O O O Y Nb Nb Y Y O O O O O Nb", "tags": "101000101101001011110110100000111000111111111010111100001000001000010111221122212111221111121222212112122121221211111212211122222221111211122221111111111111111111111111", "positions_angstrom": [[8.548, 8.704, 10.242], [10.096, 2.97, 6.278], [1.121, 10.185, 11.499], [10.276, 7.886, 8.402], [8.275, 9.634, 7.758], [0.673, 5.413, 7.52], [8.023, 4.728, 10.651], [6.567, 9.819, 5.613], [1.14, 6.292, 9.966], [2.463, 9.612, 12.107], [7.968, 6.648, 6.627], [1.084, 2.649, 16.63], [10.433, 0.871, 7.823], [6.603, 4.826, 8.619], [6.354, 8.462, 13.369], [10.237, 1.318, 6.268], [2.639, 8.152, 14.538], [8.102, 0.247, 11.785], [7.328, 1.549, 11.318], [1.98, 5.599, 11.157], [8.426, 7.992, 5.771], [3.494, 2.102, 11.3], [4.134, 5.281, 16.486], [3.906, 7.888, 8.177], [3.506, 6.151, 11.155], [9.047, 0.356, 5.644], [1.273, 0.52, 8.654], [5.052, 3.951, 6.798], [8.095, 9.594, 6.145], [8.754, 8.41, 8.71], [5.454, 3.873, 10.775], [4.678, 7.254, 10.968], [4.796, 2.431, 10.412], [2.573, 0.771, 6.114], [4.541, 2.48, 7.248], [5.128, 10.182, 6.278], [10.302, 9.417, 12.106], [1.943, 2.386, 10.888], [8.732, 9.29, 11.726], [5.825, 9.921, 13.743], [6.497, 4.982, 10.21], [5.068, 7.995, 12.371], [10.044, 2.865, 16.144], [1.863, 3.997, 11.021], [1.441, 6.018, 12.638], [2.347, 10.496, 7.55], [7.424, 2.603, 12.533], [4.578, 6.407, 8.028], [8.955, 3.477, 10.133], [9.866, 3.31, 11.46], [6.04, 6.455, 10.627], [8.034, 2.155, 9.981], [7.896, 7.128, 8.196], [5.435, 1.147, 6.96], [3.135, 2.264, 6.452], [9.962, 4.317, 7.24], [5.81, 1.245, 10.846], [4.354, 2.448, 8.855], [2.32, 7.533, 7.938], [6.473, 6.124, 6.27], [8.878, 5.3, 6.517], [1.109, 0.936, 5.433], [4.236, 8.258, 9.746], [0.96, 6.769, 8.414], [9.624, 3.639, 8.687], [4.681, 8.892, 7.164], [5.628, 5.337, 7.421], [1.698, 1.945, 9.338], [3.78, 10.468, 5.354], [1.077, 1.318, 11.771], [9.202, 4.07, 16.934], [1.048, 9.979, 9.86], [5.807, 5.665, 22.635], [7.062, 2.163, 24.216], [8.7, 3.967, 19.172], [6.108, 2.052, 20.396], [8.53, 5.667, 22.822], [5.808, 2.164, 22.634], [5.77, 0.414, 24.591], [3.597, 7.425, 19.089], [5.768, 7.42, 24.591], [9.82, 0.487, 20.924], [4.878, 1.583, 18.851], [9.878, 5.743, 18.981], [0.515, 3.916, 24.583], [9.646, 7.415, 23.109], [1.769, 0.434, 20.856], [7.124, 0.268, 20.168], [7.227, 3.808, 20.741], [3.238, 0.371, 19.539], [6.109, 7.371, 16.593], [7.064, 9.162, 24.216], [10.217, 3.287, 14.558], [3.282, 2.166, 22.831], [5.81, 9.16, 22.633], [9.644, 3.915, 23.108], [0.516, 0.415, 24.584], [2.377, 2.241, 19.148], [8.532, 9.164, 22.823], [4.658, 3.705, 20.901], [8.139, 7.185, 16.869], [4.394, 7.418, 23.121], [2.996, 0.396, 17.358], [8.211, 7.413, 24.639], [2.956, 3.915, 24.643], [2.136, 8.832, 19.47], [5.768, 3.918, 24.592], [1.853, 3.979, 20.844], [8.209, 3.915, 24.635], [1.807, 9.164, 24.216], [9.861, 3.975, 20.951], [0.514, 7.415, 24.584], [7.382, 5.525, 18.888], [10.028, 2.341, 18.981], [6.204, 5.568, 20.535], [4.652, 0.366, 21.043], [0.762, 2.208, 20.539], [0.558, 5.659, 22.627], [4.58, 9.414, 18.88], [1.808, 5.663, 24.215], [7.063, 5.665, 24.216], [7.313, 7.403, 20.723], [4.588, 7.548, 20.89], [9.082, 1.592, 16.378], [9.645, 0.416, 23.11], [3.28, 9.168, 22.83], [2.956, 0.416, 24.646], [3.28, 5.667, 22.829], [0.555, 2.163, 22.629], [8.211, 0.414, 24.638], [4.396, 0.416, 23.122], [10.192, 7.437, 20.98], [8.471, 7.321, 18.906], [0.428, 9.311, 20.51], [6.061, 9.064, 20.445], [4.396, 3.918, 23.119], [4.716, 5.602, 19.215], [3.303, 4.081, 19.453], [2.76, 1.361, 14.784], [0.557, 9.16, 22.628], [8.528, 2.164, 22.822], [1.809, 2.165, 24.215], [2.954, 7.415, 24.644], [0.605, 5.627, 20.542], [7.012, 0.314, 17.144], [3.29, 5.283, 15.089], [2.22, 5.966, 19.356], [4.959, 1.719, 16.178], [0.467, 6.4, 15.404], [3.536, 3.955, 17.276], [9.59, 9.084, 18.938], [7.039, 2.676, 16.341], [3.951, 6.823, 17.122], [2.857, 2.016, 16.432], [7.344, 2.538, 18.585], [7.842, 8.368, 12.703], [5.751, 5.284, 16.374], [8.842, 5.781, 15.38], [5.229, 0.106, 17.227], [8.92, 3.711, 13.165], [3.671, 9.959, 13.779], [8.723, 0.627, 18.555], [4.999, 9.108, 16.188], [6.504, 7.43, 14.639], [9.042, 5.494, 13.198], [6.571, 8.194, 18.505], [7.702, 3.914, 14.741], [1.957, 6.502, 14.397]]}, "structure_after_r2SCAN": {"cell_angstrom": [10.5, 10.5, 30.0], "elements": "O O Si O O O O O O O Si O O O Si Si O O Si Si O O Si Si O O Si O Si Si O Si Si Si Si Si O Si Si O Si O Si O O O O O Si O O O O O O Si O O O O O O O Si O O Si O O O O O O Hf Hf Hf O O O Hf O O O O O Hf O O O Hf Hf Hf O O O Hf O O O O O Hf O O O O O O O Hf O O O O Hf O Hf O O Hf Hf O O O Hf O O O O O Hf O Hf Hf Hf Hf O Hf O O O Hf O Hf O O O O O O O Y O Nb O O O Y Nb Nb Y Y O O O O O Nb", "tags": "101000101101001011110110100000111000111111111010111100001000001000010111221122212111221111121222212112122121221211111212211122222221111211122221111111111111111111111111", "positions_angstrom": [[8.523, 8.678, 10.249], [10.096, 2.97, 6.278], [1.082, 10.196, 11.499], [10.276, 7.886, 8.402], [8.275, 9.634, 7.758], [0.673, 5.413, 7.52], [7.992, 4.732, 10.655], [6.567, 9.819, 5.613], [1.115, 6.284, 9.959], [2.42, 9.632, 12.127], [7.968, 6.648, 6.627], [0.857, 2.761, 16.667], [10.433, 0.871, 7.823], [6.603, 4.826, 8.619], [6.264, 8.522, 13.358], [10.237, 1.318, 6.268], [2.42, 8.215, 14.551], [8.088, 0.26, 11.747], [7.296, 1.548, 11.286], [1.931, 5.604, 11.165], [8.426, 7.992, 5.771], [3.475, 2.107, 11.307], [3.877, 5.4, 16.504], [3.906, 7.888, 8.177], [3.452, 6.162, 11.185], [9.047, 0.356, 5.644], [1.273, 0.52, 8.654], [5.052, 3.951, 6.798], [8.095, 9.594, 6.145], [8.754, 8.41, 8.71], [5.432, 3.865, 10.776], [4.634, 7.249, 10.974], [4.774, 2.424, 10.408], [2.573, 0.771, 6.114], [4.541, 2.48, 7.248], [5.128, 10.182, 6.278], [10.264, 9.425, 12.109], [1.926, 2.39, 10.889], [8.695, 9.294, 11.722], [5.704, 9.971, 13.728], [6.464, 4.98, 10.206], [5.019, 7.993, 12.372], [9.817, 2.982, 16.176], [1.834, 4.0, 11.038], [1.32, 6.046, 12.613], [2.347, 10.496, 7.55], [7.361, 2.589, 12.516], [4.578, 6.407, 8.028], [8.934, 3.49, 10.129], [9.811, 3.332, 11.483], [5.993, 6.443, 10.637], [8.008, 2.175, 9.964], [7.896, 7.128, 8.196], [5.435, 1.147, 6.96], [3.135, 2.264, 6.452], [9.962, 4.317, 7.24], [5.787, 1.23, 10.814], [4.354, 2.448, 8.855], [2.32, 7.533, 7.938], [6.473, 6.124, 6.27], [8.878, 5.3, 6.517], [1.109, 0.936, 5.433], [4.218, 8.257, 9.75], [0.96, 6.769, 8.414], [9.624, 3.639, 8.687], [4.681, 8.892, 7.164], [5.628, 5.337, 7.421], [1.698, 1.944, 9.34], [3.78, 10.468, 5.354], [1.041, 1.33, 11.762], [8.946, 4.192, 16.928], [1.032, 9.983, 9.864], [5.519, 5.783, 22.64], [6.774, 2.281, 24.221], [8.414, 4.086, 19.166], [5.827, 2.166, 20.384], [8.242, 5.785, 22.827], [5.52, 2.281, 22.639], [5.482, 0.532, 24.596], [3.309, 7.55, 19.09], [5.48, 7.538, 24.596], [9.531, 0.602, 20.923], [4.609, 1.683, 18.848], [9.601, 5.857, 18.984], [0.227, 4.033, 24.588], [9.358, 7.533, 23.114], [1.474, 0.549, 20.864], [6.839, 0.382, 20.185], [6.941, 3.923, 20.742], [2.949, 0.48, 19.546], [5.873, 7.493, 16.593], [6.776, 9.28, 24.221], [10.023, 3.367, 14.587], [2.994, 2.284, 22.836], [5.523, 9.278, 22.638], [9.357, 4.033, 23.113], [0.228, 0.532, 24.589], [2.114, 2.357, 19.186], [8.244, 9.282, 22.828], [4.37, 3.817, 20.906], [7.887, 7.277, 16.891], [4.106, 7.536, 23.126], [2.739, 0.501, 17.363], [7.924, 7.531, 24.644], [2.669, 4.033, 24.648], [1.859, 8.964, 19.484], [5.481, 4.035, 24.596], [1.561, 4.103, 20.854], [7.922, 4.033, 24.64], [1.519, 9.282, 24.221], [9.567, 4.1, 20.956], [0.227, 7.533, 24.589], [7.098, 5.648, 18.902], [9.752, 2.464, 18.99], [5.927, 5.694, 20.536], [4.357, 0.485, 21.046], [0.485, 2.327, 20.544], [0.27, 5.777, 22.632], [4.305, 9.525, 18.887], [1.52, 5.781, 24.22], [6.776, 5.783, 24.221], [7.034, 7.527, 20.726], [4.301, 7.672, 20.896], [8.849, 1.708, 16.41], [9.357, 0.534, 23.115], [2.992, 9.286, 22.836], [2.668, 0.534, 24.651], [2.993, 5.785, 22.834], [0.267, 2.281, 22.634], [7.923, 0.532, 24.643], [4.108, 0.534, 23.127], [9.904, 7.552, 20.991], [8.206, 7.435, 18.902], [0.143, 9.426, 20.515], [5.781, 9.177, 20.45], [4.109, 4.035, 23.124], [4.432, 5.726, 19.233], [3.016, 4.21, 19.474], [2.537, 1.436, 14.792], [0.269, 9.278, 22.634], [8.24, 2.282, 22.827], [1.521, 2.282, 24.22], [2.666, 7.533, 24.649], [0.312, 5.746, 20.549], [6.767, 0.388, 17.151], [3.012, 5.379, 15.123], [1.94, 6.099, 19.392], [4.723, 1.809, 16.19], [0.174, 6.511, 15.35], [3.301, 4.073, 17.306], [9.319, 9.196, 18.944], [6.82, 2.762, 16.292], [3.678, 6.936, 17.138], [2.623, 2.114, 16.423], [7.067, 2.646, 18.582], [7.77, 8.425, 12.727], [5.493, 5.416, 16.365], [8.53, 5.91, 15.303], [4.983, 0.203, 17.254], [8.796, 3.764, 13.138], [3.547, 10.0, 13.843], [8.459, 0.742, 18.563], [4.747, 9.227, 16.167], [6.396, 7.517, 14.66], [8.867, 5.551, 13.158], [6.298, 8.314, 18.503], [7.496, 3.987, 14.692], [1.696, 6.584, 14.387]]}, "run_times": ["melt and quench of 2 cells with the learned potential PET-MAD, 64 runs (168 atoms): 2,430 to 6,181 s each on 4 vCPUs (AMD EPYC, Intel Xeon).", "r²SCAN relaxation, 128 runs (168 atoms): 105 to 1,023 s each on 16 vCPUs (AMD EPYC, Intel Xeon).", "HSE06 single point, 4 runs (168 atoms): 433 to 1,474 s each on 16 vCPUs (AMD EPYC, Intel Xeon)."]}